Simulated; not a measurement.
{"formula": "Cu3Ga4", "space_group": "C2/m", "property": "orbital make-up of the electronic states", "method": {"name": "r²SCAN, with Löwdin's projections of the states", "program": "our DFT code", "known_error": "In our tests on 61 crystals, our DFT code and VASP agreed within 0.05 eV on a centre and 1 point on a share nine times in ten, but another choice of orbitals often changes a share by 10 to 60% of itself, and typically moves a centre by 0.1 eV, or by 0.3 for an early metal's d and 0.7 for a metal's p."}, "notes": ["Our DFT code projects the states on free atoms' orbitals, made orthogonal by Löwdin's method, and our own script averages over energy, so counts and shares are approximate.", "A shell's centre is the mean energy of the middle 80% of its filled states, over all its element's atoms, and its marks are the means around their 10% and 90% points. Its count includes its share of the bonds, so a formally empty shell has one too.", "Energies are from the Fermi level, and states are counted down to −12 eV, or −17 for Ga 4s and Ga 4p. A shell may have gaps between its marks, so its centre is a mean and needn't be a level. Weight in a distant band can pull a mark far out, and the centre too.", "Densities of states are of both spins, and are converged to about 5%, except beside narrow peaks and in dips. Those at the Fermi level are averaged over about 0.1 eV, so beside a steep edge they take in its tail.", "The rest of the states lies in shells that aren't named, such as most elements' outer s, or in no orbital, as between the atoms. Most metals' empty p shells aren't projected on, so their neighbours' counts and shares take in part of that weight."], "values": {"filled_shells": {"Cu 3d": {"electrons_per_atom": 9.7, "centre_eV": -3.77, "lower_mark_eV": -4.9, "upper_mark_eV": -2.7}, "Ga 4s": {"electrons_per_atom": 1.2, "centre_eV": -6.24, "lower_mark_eV": -9.8, "upper_mark_eV": -1.6}, "Ga 4p": {"electrons_per_atom": 2.2, "centre_eV": -3.77, "lower_mark_eV": -8.5, "upper_mark_eV": -0.6}}, "states_at_the_fermi_level_per_eV_per_atom": 0.33, "mean_states_per_eV_per_atom_in_ranges_from_the_fermi_level": {"−1.5 to 0 eV": 0.33, "−0.3 to 0 eV": 0.31, "0 to 0.3 eV": 0.32, "0 to 1.5 eV": 0.27}, "shares_at_the_fermi_level_percent": {"Ga 4p": 65, "Ga 4s": 14, "Cu 3d": 12, "the rest": 9}, "states_at_the_fermi_level_per_eV_per_atom_of_its_element": {"Cu 3d": 0.093, "Ga 4s": 0.079, "Ga 4p": 0.37}}, "structure": {"cell": {"a": 11.749, "b": 3.856, "c": 4.887, "beta": 108.71}, "sites": [["Cu", "2a", 0, 0, 0], ["Cu", "4i", 0.2106, 0, 0.3306], ["Ga", "4i", 0.1714, 0, 0.8051], ["Ga", "4i", 0.4331, 0, 0.6606]], "relaxed_in": "r²SCAN", "starting_structure": "a calculated one from the Alexandria database"}, "ground_state": {"method": "r²SCAN", "program": "our DFT code", "energy_above_hull_meV_per_atom": 54, "magnetic_order": "none"}, "repeats": [{"of": "the analysis of the shells", "report": ["Our own script projected VASP's r²SCAN states of our DFT code's structure on free atoms' orbitals, made orthogonal by Löwdin's method, so counts and shares are approximate.", "Filled states per atom, of the shells that this analysis covers, with their centre, and in brackets their mean energies around the 10% and the 90% mark: Cu 3d, 9.7 electrons at −3.78 eV (−4.91 to −2.69); Ga 4s, 1.2 electrons at −6.21 eV (−9.73 to −1.61); Ga 4p, 2.2 electrons at −3.77 eV (−8.48 to −0.60).", "Energies are from the Fermi level, and states are counted down to −12 eV, or −17 for Ga 4s and Ga 4p. A shell may have gaps between its marks, and a little weight in a distant band can pull either one far out."]}, {"of": "the analysis of the Fermi level", "report": ["Our own script projected VASP's r²SCAN states of our DFT code's structure on free atoms' orbitals, made orthogonal by Löwdin's method, so counts and shares are approximate.", "States at the Fermi level, per eV and per atom of each element: Cu 3d 0.094, Ga 4s 0.081 and Ga 4p 0.386. So the states there are 12% Cu 3d, 14% Ga 4s, 66% Ga 4p and 8% in other orbitals.", "All the states, of both spins, per eV and atom: 0.335 at the Fermi level. Below it they average 0.309 over 0.3 eV and 0.332 over 1.5 eV, and above it 0.323 and 0.275.", "Within 1.5 eV of the Fermi level, and averaged over about 0.1 eV, that density is highest (0.38) at the lower end of that range. It is lowest (0.25) at +0.95 eV."]}], "notes_on_the_results": {"notes": ["Within 1.5 eV of the Fermi level the density of states, per eV and atom and averaged over about 0.1 eV, is highest (0.38) at the lower end of that range. Within 1.5 eV of the Fermi level it is lowest (0.25) at +0.95 eV."]}, "run_times": {"this_property": ["Our DFT code, r²SCAN single point with density of states (7 atoms, 800 k-points, 4,536-point k-mesh for the density of states): 40 s on 16 vCPUs (AMD EPYC)."]}}